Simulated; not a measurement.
{"formula": "Ba3Rh(BO3)3", "space_group": "R-3", "property": "relaxed structure and formation energy", "method": {"name": "r²SCAN", "program": "dft", "known_error": "On oxides and halides in our tests, it missed measured formation enthalpies by 0.07 eV per atom and volumes by 1% on average. Its competing phases and elements may have used any of our builds. Put on one zero, their energies agreed within 0.13 meV per atom in nine of ten, but about one magnetic run in fifty ended in another state."}, "notes": ["A learned potential took the relaxation's first steps, and DFT finished it. No distortion of lower symmetry was looked for, except any that an order of spins or orbitals brings, so the crystal may be unstable against one.", "The hull is built from a list of measured and predicted phases of these elements, in the same method. Most of those were relaxed by a learned potential and then loosely by DFT, which in a few left the potential's cell as it was.", "In our tests the cohesive energies of 22 transition metals missed by 0.4 eV per atom on average, and a compound carries its elements' errors in proportion.", "A label such as Rh1 counts that element's sites, in the structure's order.", "The formation energy is relative to bcc Ba, fcc Rh, α-rhombohedral B and O₂ molecules.", "Our list of phases has no other structure of this formula, so none was compared.", "In our tests on compounds of Rh, Ir, Pd, Pt or Au with oxygen or a halogen, the gap in r²SCAN was typically 30 to 50% narrower than HSE06's, which may itself be too wide."], "values": {"formation_energy_eV_per_atom": -2.661, "energy_above_hull_meV_per_atom": 0, "cohesive_energy_eV_per_atom": 6.14, "band_gap_eV": 2.23, "gap_is_direct": true, "least_direct_gap_eV": 2.23, "density_g_per_cm3": 5.42, "volume_Å3_per_atom": 13.23, "magnetic_order": "none", "dimensions_of_bonding": 3, "is_polar": false, "nearest_neighbours_Å": {"B–O": 1.37, "Rh–O": 2.06, "Ba–O": 2.69}, "neighbours": {"Ba": "9 O at 2.69 to 2.94 Å [1 more O at 3.62 Å]", "Rh1": "6 O at 2.09 Å [RhO₆ octahedron, angles 83 to 97°]", "Rh2": "6 O at 2.06 Å [RhO₆ octahedron, angles 86 to 94°]", "B": "3 O (1 at 1.37 and 2 at 1.39 Å)", "O1": "1 B at 1.37 Å and 4 Ba at 2.69 to 2.90 Å", "O2": "1 B at 1.39 Å, 1 Rh at 2.09 Å (B–O–Rh 113°) and 2 Ba at 2.75 and 2.87 Å", "O3": "1 B at 1.39 Å, 1 Rh at 2.06 Å (B–O–Rh 131°) and 3 Ba (1 at 2.76, 1 at 2.81 and 1 at 2.94 Å)"}, "shortest_distances_of_other_pairs_Å": {"Ba–B": 3.02, "Ba–Rh": 3.51, "Ba–Ba": 3.97}, "lowest_mixture_of_other_formulas": [{"formula": "Ba3(BO3)2", "space_group": "C2/c", "share_of_atoms": 0.454, "formation_energy_eV_per_atom": -3.026, "structure_is_from": "our own calculations"}, {"formula": "BaB2O4", "space_group": "P2_1/c", "share_of_atoms": 0.367, "formation_energy_eV_per_atom": -2.903, "structure_is_from": "our own calculations"}, {"formula": "Ba3Rh14O28", "space_group": "P-1", "share_of_atoms": 0.169, "formation_energy_eV_per_atom": -1.303, "structure_is_from": "the Materials Project"}, {"formula": "Rh", "share_of_atoms": 0.01}], "energy_above_that_mixture_meV_per_atom": -1}, "structure": {"cell": {"a": 12.573, "c": 9.276}, "sites": [["Ba", "18f", 0.0372, 0.4699, 0.3014], ["Rh", "3a", 0, 0, 0], ["Rh", "3b", 0, 0, 0.5], ["B", "18f", 0.051, 0.1758, 0.2339], ["O", "18f", 0.0135, 0.2549, 0.1863], ["O", "18f", 0.0224, 0.8854, 0.1453], ["O", "18f", 0.0452, 0.1555, 0.3822]], "relaxed_in": "r²SCAN", "before_relaxation": {"source": "a guess, made by putting other elements into another crystal's structure, and relaxing or resizing it with learned potentials", "space_group": "R-3", "cell": {"a": 12.576, "c": 9.25}, "sites": [["Ba", "18f", 0.0383, 0.4705, 0.3024], ["Rh", "3a", 0, 0, 0], ["Rh", "3b", 0, 0, 0.5], ["B", "18f", 0.0521, 0.1767, 0.2329], ["O", "18f", 0.0144, 0.2557, 0.1859], ["O", "18f", 0.0225, 0.8842, 0.1442], ["O", "18f", 0.0463, 0.1562, 0.3817]]}}, "notes_on_the_results": {"notes": ["Through its 9 O, Ba shares faces with 2 Ba and 1 Rh, edges with 5 Ba and 3 B, and corners with 4 Ba, 2 Rh and 3 B. Through its 6 O, Rh1 shares corners with 12 Ba and 6 B. Through its 6 O, Rh2 shares faces with 6 Ba, and corners with 6 B. Through its 3 O, B shares edges with 3 Ba, and corners with 3 Ba and 2 Rh.", "The BaB₂O₄ in the mixture lies 8 meV per atom below a measured form, which is in space group R3c (COD 2015570).", "The relaxed crystal is itself among the listed phases, one built by analogy with a form of Ba₃InB₃O₉.", "No moments survive from a start with parallel spins.", "The band gap is direct, at Γ."]}, "run_times": {"relaxation_and_ground_state": ["The learned potential PET-MAD, first guess at the structure, which DFT may not use (32 atoms): 19 s on 4 vCPUs (AMD EPYC).", "r²SCAN single point, 2 runs (32 atoms): 9 s (3×3×3 k-mesh, spin-polarised) and 10 s (100 k-points) on 16 vCPUs (AMD EPYC).", "r²SCAN relaxation (32 atoms, 3×3×3 k-mesh, 6 steps): 11 s on 16 vCPUs (AMD EPYC).", "r²SCAN single point with band energies, 2 runs (32 atoms, 3×3×3 k-mesh): 9 s (bands at 14 k-points) and 15 s (bands at 50 k-points) on 16 vCPUs (AMD EPYC).", "Together these used 16 vCPU-minutes."]}}